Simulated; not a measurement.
{"formula": "Sc8Ni2Pt", "space_group": "C2/m", "property": "relaxed structure and formation energy", "method": {"name": "r²SCAN", "program": "dft", "known_error": "On alloys and other crystals with few anions or none in our tests, it missed measured formation enthalpies by 0.05 eV per atom and volumes by 1.5% on average. Its competing phases and elements may have used any of our builds. Put on one zero, their energies agreed within 0.13 meV per atom in nine of ten, but about one magnetic run in fifty ended in another state."}, "notes": ["A learned potential took the relaxation's first steps, and DFT finished it. No distortion of lower symmetry was looked for, except any that an order of spins or orbitals brings, so the crystal may be unstable against one.", "The values with spin–orbit coupling rest on a further run, with no atom moved and the spins started along c. All the others leave it out.", "The hull is built from a list of measured and predicted phases of these elements, in the same method. Most of those were relaxed by a learned potential and then loosely by DFT, which in a few left the potential's cell as it was.", "In our tests the cohesive energies of 22 transition metals missed by 0.4 eV per atom on average, and a compound carries its elements' errors in proportion.", "The states at the Fermi level are averaged over about 0.1 eV.", "A label such as Sc1 counts that element's sites, in the structure's order.", "The formation energy is relative to hcp Sc (ferromagnetic in r²SCAN, unlike the real metal; the moments lower that metal by about 40 meV per Sc atom), ferromagnetic fcc Ni and fcc Pt.", "Our list of phases has no other structure of this formula, so none was compared."], "caution": "Some of these results are doubtful; see the notes after them.", "values": {"formation_energy_eV_per_atom": -0.47, "energy_above_hull_meV_per_atom": 2, "cohesive_energy_eV_per_atom": 4.76, "band_gap_eV": 0.0, "states_at_fermi_level_per_eV_per_atom": 0.67, "unenhanced_sommerfeld_coefficient_mJ_per_K2_per_mol_of_atoms": 1.58, "density_g_per_cm3": 5.1, "volume_Å3_per_atom": 19.9, "magnetic_order": "ferromagnetic", "kind_of_order_is_decided_in_this_method": false, "net_moment_μB_per_formula_unit": 0.56, "formation_energy_with_spin_orbit_eV_per_atom": -0.47, "band_gap_with_spin_orbit_eV": 0.0, "states_at_fermi_level_with_spin_orbit_per_eV_per_atom": 0.67, "dimensions_of_bonding": 3, "is_polar": false, "nearest_neighbours_Å": {"Sc–Ni": 2.5, "Sc–Pt": 2.78}, "neighbours": {"Sc1": "1 Pt at 2.78 Å, 2 Ni at 2.87 Å and 10 Sc at 3.07 to 3.60 Å", "Sc2": "3 Ni (1 at 2.51 and 2 at 2.94 Å), 1 Pt at 2.79 Å and 9 Sc at 3.07 to 3.60 Å", "Sc3": "3 Ni (1 at 2.50 and 2 at 3.04 Å) and 10 Sc at 3.09 to 3.48 Å", "Sc4": "1 Ni at 2.57 Å, 2 Pt at 2.84 Å and 10 Sc at 3.17 to 3.48 Å", "Ni": "9 Sc at 2.50 to 3.04 Å", "Pt": "8 Sc (2 at 2.78, 2 at 2.79 and 4 at 2.84 Å) [cube]"}, "lowest_mixture_of_other_formulas": [{"formula": "Sc3Ni", "space_group": "Pnma", "share_of_atoms": 0.727, "formation_energy_eV_per_atom": -0.257, "structure_is_by_analogy": true}, {"formula": "Sc2Pt", "space_group": "Pnma", "share_of_atoms": 0.273, "formation_energy_eV_per_atom": -1.047, "structure_is_from": "the Materials Project"}], "energy_above_that_mixture_meV_per_atom": 2}, "structure": {"cell": {"a": 15.783, "b": 4.68, "c": 6.268, "beta": 108.96}, "sites": [["Sc", "4i", 0.0974, 0, 0.4583], ["Sc", "4i", 0.1736, 0, 0.9762], ["Sc", "4i", 0.3036, 0, 0.6872], ["Sc", "4i", 0.4663, 0, 0.2152], ["Ni", "4i", 0.3177, 0, 0.3006], ["Pt", "2a", 0, 0, 0]], "relaxed_in": "r²SCAN", "before_relaxation": {"source": "a guess, made by putting other elements into another crystal's structure, and relaxing or resizing it with learned potentials", "space_group": "C2/m", "cell": {"a": 15.817, "b": 4.681, "c": 6.3, "beta": 109.11}, "sites": [["Sc", "4i", 0.0974, 0, 0.4599], ["Sc", "4i", 0.1741, 0, 0.9761], ["Sc", "4i", 0.3045, 0, 0.6869], ["Sc", "4i", 0.466, 0, 0.2158], ["Ni", "4i", 0.3198, 0, 0.3012], ["Pt", "2a", 0, 0, 0]]}}, "notes_on_the_results": {"notes": ["The relaxed crystal is itself among the listed phases, one built by analogy with a form of Sc₈Ni₂Ru.", "The magnetic order is undecided, since the lowest states are too close to rank with confidence. DFT often gives a metal weak moments that the real one lacks, so this one's may not be real."]}, "run_times": {"relaxation_and_ground_state": ["The learned potential PET-OMat, first guess at the structure, which DFT may not use (11 atoms): 9 s on 4 vCPUs (AMD EPYC).", "r²SCAN single point, 2 runs (11 atoms): 16 s (160 k-points, light settings) and 21 s (48 k-points, spin-polarised) on 4 vCPUs (AMD EPYC).", "r²SCAN single point, 12 runs: from 11 s (11 atoms, 160 k-points, spin-polarised, light settings) to 84 s (22 atoms, 96 k-points, spin-polarised, light settings) on 16 vCPUs (AMD EPYC), summing to 6.8 min.", "r²SCAN relaxation, 2 runs (11 atoms, 200 k-points): 18 s (6 steps) and 31 s (spin-polarised, 5 steps) on 16 vCPUs (AMD EPYC).", "r²SCAN single point with band energies (11 atoms, 432 k-points, bands at 338 k-points, spin-polarised): 52 s on 16 vCPUs (AMD EPYC).", "r²SCAN single point with density of states (11 atoms, 100 k-points, 800-point k-mesh for the density of states, spin-polarised): 21 s on 16 vCPUs (AMD EPYC).", "r²SCAN+SOC single point with density of states (11 atoms, 100 k-points, 800-point k-mesh for the density of states): 95 s on 16 vCPUs (AMD EPYC).", "Together these used 2.8 vCPU-hours."]}}